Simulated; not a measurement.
{"formula": "RaSiN2", "space_group": "Cmce", "property": "relaxed structure and formation energy", "method": {"name": "r²SCAN", "program": "dft", "known_error": "On compounds other than oxides and halides in our tests, it missed measured formation enthalpies by 0.06 eV per atom and volumes by 1.6% on average."}, "notes": ["A learned potential took the relaxation's first steps, and DFT finished it. No distortion of lower symmetry was looked for, except any that an order of spins or orbitals brings, so the crystal may be unstable against one.", "The values with spin–orbit coupling rest on a further run, with no atom moved. All the others leave it out.", "The hull is built from a list of measured and predicted phases of these elements, in the same method. Most of those were relaxed by a learned potential and then loosely by DFT, which in a few left the potential's cell as it was.", "A label such as N1 counts that element's sites, in the structure's order.", "The formation energy is relative to bcc Ra, diamond Si and N₂ molecules.", "Our list of phases has no other structure of this formula, so none was compared.", "Nearly all the compounds of Ra from which the hull is built are copies of like elements' compounds, so a missing competing phase is likelier than usual.", "Radium has no stable isotope, so this crystal is radioactive.", "The gap in r²SCAN is typically 20 to 30% too narrow, by our tests."], "structure": {"cell": {"a": 5.674, "b": 11.75, "c": 7.762}, "sites": [["Ra", "8f", 0, 0.1615, 0.0629], ["Si", "8f", 0, 0.0453, 0.6398], ["N", "8e", 0.25, 0.4133, 0.25], ["N", "8f", 0, 0.0998, 0.4264]], "relaxed_in": "r²SCAN", "before_relaxation": {"source": "a guess, made by putting other elements into another crystal's structure, with its cell estimated from like compounds, by learned potentials and a fit to DFT's volumes", "space_group": "Cmce", "cell": {"a": 5.688, "b": 12.195, "c": 7.819}, "sites": [["Ra", "8f", 0, 0.1605, 0.0637], ["Si", "8f", 0, 0.0451, 0.6401], ["N", "8e", 0.25, 0.4129, 0.25], ["N", "8f", 0, 0.0967, 0.4246]]}}, "values": {"formation_energy_eV_per_atom": -1.263, "energy_above_hull_meV_per_atom": 0, "cohesive_energy_eV_per_atom": 5.19, "band_gap_eV": 3.24, "gap_is_direct": false, "least_direct_gap_eV": 3.35, "density_g_per_cm3": 7.24, "volume_Å3_per_atom": 16.17, "magnetic_order": "none", "formation_energy_with_spin_orbit_eV_per_atom": -1.264, "band_gap_with_spin_orbit_eV": 3.26, "least_direct_gap_with_spin_orbit_eV": 3.37, "dimensions_of_bonding": 3, "is_polar": false, "nearest_neighbours_Å": {"Si–N": 1.73, "Ra–N": 2.91}, "neighbours": {"Ra": "10 N (6 at 2.91 to 3.00 and 4 at 3.55 to 3.59 Å) and 5 Si at 3.35 to 3.56 Å", "Si": "4 N (2 at 1.73 and 2 at 1.78 Å) and 1 Si at 2.42 Å [SiN₄ tetrahedron, angles 94 to 114°]", "N1": "2 Si at 1.73 Å (147° apart) and 6 Ra (2 at 2.95, 2 at 3.55 and 2 at 3.59 Å)", "N2": "2 Si at 1.78 Å (86° apart) and 4 Ra (1 at 2.91, 2 at 2.93 and 1 at 3.00 Å)"}, "shortest_distances_of_other_pairs_Å": {"Ra–Ra": 3.65}, "lowest_mixture_of_other_formulas": [{"formula": "Ra2Si5N8", "space_group": "Pmn2_1", "share_of_atoms": 0.536, "formation_energy_eV_per_atom": -1.294, "structure_is_by_analogy": true}, {"formula": "Ra5Si2N6", "space_group": "P2_12_12_1", "share_of_atoms": 0.464, "formation_energy_eV_per_atom": -0.904, "structure_is_by_analogy": true}], "energy_above_that_mixture_meV_per_atom": -150}, "notes_on_the_results": {"notes": ["Through its 10 N, Ra shares faces with 7 Ra and 2 Si, edges with 2 Ra and 5 Si, and corners with 12 Ra and 4 Si. Through its 4 N, Si shares faces with 2 Ra, edges with 5 Ra and 1 Si, and corners with 4 Ra and 2 Si (Si–N–Si 147°).", "The relaxed crystal is itself among the listed phases, one built by analogy with a form of BaSiN₂.", "No moments survive from a start with parallel spins.", "The band gap is indirect, from the zone-boundary point k = (0, 1, 0) to Γ. The least direct gap lies at a point near k = (0, 0, 0.07). Here k is in the reciprocal axes of the conventional cell."]}, "run_times": {"relaxation_and_ground_state": ["The learned potential PET-MAD, first guess at the structure, which DFT may not use (16 atoms): 10 s on 4 vCPUs (AMD EPYC).", "r²SCAN single point, 3 runs (16 atoms): from 11 s (24 k-points) to 37 s (45 k-points, spin-polarised) on 4 vCPUs (Intel Xeon), summing to 74 s.", "r²SCAN relaxation (16 atoms, 45 k-points, 9 steps): 94 s on 4 vCPUs (Intel Xeon).", "r²SCAN single point with band energies (16 atoms, 45 k-points, bands at 67 k-points): 6 s on 16 vCPUs (AMD EPYC).", "r²SCAN single point with band energies (16 atoms, 45 k-points, bands at 26 k-points): 18 s on 4 vCPUs (Intel Xeon).", "r²SCAN+SOC single point with band energies (16 atoms, 24 k-points, bands at 12 k-points): 47 s on 16 vCPUs (Intel Xeon).", "Together these used 27 vCPU-minutes."]}}